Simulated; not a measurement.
{"series": "Permittivity and gap: perovskite SrHfO₃ with 1 M for Hf and 2 Ta for Hf in 8 formula units, in the lowest arrangement found, stress-free", "what_changes": "M", "about": "These values are gathered from the members' own records, and the series may have further members that aren't given here. A pair of members is compared in the methods that have both. The methods disagree on it if two put it in opposite orders, each by more than any stated margin, and it's otherwise too close to tell if one is within that margin. Signs are counted likewise. A percentage is null where the mean size is within the margin. Agreement between methods doesn't show that they're right.", "quantities": [{"quantity": "1000 over the mean static permittivity", "methods_and_checks": ["DFT in VASP at 0 K, in small ordered cells, from structures that the learned potential PET-MAD proposed. Each functional has its own relaxations. A ferroelectric cell's permittivity is that of one frozen domain. So a dopant or strain that makes it more polar can lower it here, and yet raise it at room temperature, by bringing the Curie point nearer. No such permittivity has a check against measurements. Of the checks against measurements that bear on such cells, r²SCAN+rVV10 passed 2 and missed 1, as the members' records say. It missed the check of changes with doping and alloying. A doped cell is one arrangement in one shape of cell, either of which can decide the sign of a change."], "members": [{"member": "Mg", "note": "As the cell repeats, its added Mg and Ta atoms form endless sheets of sites under 4 Å apart.", "r²SCAN+rVV10": 32.1, "PBEsol": 29.6, "LDA": 32.2}, {"member": "Zn", "note": "As the cell repeats, its added Zn and Ta atoms form endless sheets of sites under 4 Å apart.", "r²SCAN+rVV10": 31.1, "PBEsol": 28.3, "LDA": 30.9}], "agreement": {"margin": 0.4, "all methods": {"on_each_member's_sign": {"agree": 2, "disagree": 0}, "on_each_pair's_order": {"agree": 1, "disagree": 0}}, "PBEsol against r²SCAN+rVV10": {"on_each_member's_sign": {"agree": 2, "disagree": 0}, "on_each_pair's_order": {"agree": 1, "disagree": 0}, "mean_difference": -2.65, "mean_absolute_difference_as_percent_of_the_mean_size": 8.4, "mean_absolute_difference_in_changes_between_members_as_percent_of_their_mean_size": 30.0}, "LDA against r²SCAN+rVV10": {"on_each_member's_sign": {"agree": 2, "disagree": 0}, "on_each_pair's_order": {"agree": 1, "disagree": 0}, "mean_difference": -0.05, "mean_absolute_difference_as_percent_of_the_mean_size": 0.5, "mean_absolute_difference_in_changes_between_members_as_percent_of_their_mean_size": 30.0}}}, {"quantity": "the permittivity between fields of ±1 MV/cm along the most polarisable axis", "methods_and_checks": ["DFT in VASP at 0 K, in small ordered cells, from structures that the learned potential PET-MAD proposed. Each functional has its own relaxations. For such cells it has no check against measurements. A doped cell is one arrangement in one shape of cell, either of which can decide the sign of a change."], "members": [{"member": "Mg", "note": "As the cell repeats, its added Mg and Ta atoms form endless sheets of sites under 4 Å apart.", "r²SCAN+rVV10": 31.9, "PBEsol": 34.5, "LDA": 31.7}, {"member": "Zn", "note": "As the cell repeats, its added Zn and Ta atoms form endless sheets of sites under 4 Å apart.", "r²SCAN+rVV10": 32.9, "PBEsol": 36.4, "LDA": 33.7}], "agreement": {"margin": 1.0, "all methods": {"on_each_member's_sign": {"agree": 2, "disagree": 0}, "on_each_pair's_order": {"agree": 0, "disagree": 0, "too_close_to_tell": 1}}, "PBEsol against r²SCAN+rVV10": {"on_each_member's_sign": {"agree": 2, "disagree": 0}, "on_each_pair's_order": {"agree": 0, "disagree": 0, "too_close_to_tell": 1}, "mean_difference": 3.05, "mean_absolute_difference_as_percent_of_the_mean_size": 9.4, "mean_absolute_difference_in_changes_between_members_as_percent_of_their_mean_size": null}, "LDA against r²SCAN+rVV10": {"on_each_member's_sign": {"agree": 2, "disagree": 0}, "on_each_pair's_order": {"agree": 0, "disagree": 0, "too_close_to_tell": 1}, "mean_difference": 0.3, "mean_absolute_difference_as_percent_of_the_mean_size": 1.5, "mean_absolute_difference_in_changes_between_members_as_percent_of_their_mean_size": null}}}, {"quantity": "the gap, in eV", "methods_and_checks": ["DFT in VASP at 0 K, in small ordered cells, from structures that the learned potential PET-MAD proposed. Each functional has its own relaxations, but for the hybrids and any G₀W₀, which are on the r²SCAN+rVV10 structures. Of the checks against measurements that bear on such cells, HSE06 passed 1 and missed none, as the members' records say. A doped cell is one arrangement in one shape of cell, either of which can decide the sign of a change."], "members": [{"member": "Mg", "note": "As the cell repeats, its added Mg and Ta atoms form endless sheets of sites under 4 Å apart.", "r²SCAN+rVV10": 4.0, "PBEsol": 3.48, "LDA": 3.43, "HSE06": 5.06, "dielectric-dependent hybrid": 5.57}, {"member": "Zn", "note": "As the cell repeats, its added Zn and Ta atoms form endless sheets of sites under 4 Å apart.", "r²SCAN+rVV10": 3.18, "PBEsol": 2.74, "LDA": 2.61, "HSE06": 4.4, "dielectric-dependent hybrid": 4.87}], "agreement": {"margin": 0.02, "all methods": {"on_each_member's_sign": {"agree": 2, "disagree": 0}, "on_each_pair's_order": {"agree": 1, "disagree": 0}}, "PBEsol against r²SCAN+rVV10": {"on_each_member's_sign": {"agree": 2, "disagree": 0}, "on_each_pair's_order": {"agree": 1, "disagree": 0}, "mean_difference": -0.48, "mean_absolute_difference_as_percent_of_the_mean_size": 13.4, "mean_absolute_difference_in_changes_between_members_as_percent_of_their_mean_size": 9.8}, "LDA against r²SCAN+rVV10": {"on_each_member's_sign": {"agree": 2, "disagree": 0}, "on_each_pair's_order": {"agree": 1, "disagree": 0}, "mean_difference": -0.57, "mean_absolute_difference_as_percent_of_the_mean_size": 15.9, "mean_absolute_difference_in_changes_between_members_as_percent_of_their_mean_size": 0.0}, "HSE06 against r²SCAN+rVV10": {"on_each_member's_sign": {"agree": 2, "disagree": 0}, "on_each_pair's_order": {"agree": 1, "disagree": 0}, "mean_difference": 1.14, "mean_absolute_difference_as_percent_of_the_mean_size": 31.8, "mean_absolute_difference_in_changes_between_members_as_percent_of_their_mean_size": 19.5}, "dielectric-dependent hybrid against r²SCAN+rVV10": {"on_each_member's_sign": {"agree": 2, "disagree": 0}, "on_each_pair's_order": {"agree": 1, "disagree": 0}, "mean_difference": 1.63, "mean_absolute_difference_as_percent_of_the_mean_size": 45.4, "mean_absolute_difference_in_changes_between_members_as_percent_of_their_mean_size": 14.6}}}]}